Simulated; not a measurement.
{"material": "amorphous SiO₂/largely crystalline HfO₂ with an oxide layer of 75% Ti and 25% W", "family": "dipole layers between amorphous silica and largely crystalline hafnia", "design": {"dopant": "W", "codopant": "Ti", "share": 75}, "added_cations_1e14_per_cm2": {"Ti": 5.44, "W": 1.81}, "method": "Learned potentials made this structure. NEP89 quenched the two films, and PET-MAD relaxed them, and then, with every mass set to 25 u, melted the middle of the stack at 5000 K, held it at 3200 K for 4.5 ps, cooled it to 1400 K in 9 ps and then to 100 K, and relaxed it. r²SCAN at 500 eV (PAW, Γ point, dipole correction) then relaxed it for up to 12 steps, towards 0.12 eV/Å. Atoms tagged 0 stayed where the potentials put them, and those tagged 2 moved as one body. The undoped stacks' and crystalline oxides' values were calculated beforehand in the DFT code, with the same PAW files. A threshold shift is the vacuum step of a blank, which is the same stack with a layer of HfO₂, less this stack's.", "check_against_measurements": "This method missed its check: for six elements, differences between mean shifts were 0.32 V off, where 0.25 was allowed and predicting no change gives 0.44. That supports a large change's direction, and not its size. The other quantities are unchecked. Measured with Ti alone, in other stacks: about +0.25 V for 1 nm of its oxide (Maeng et al., Applied Physics Letters 96, 082905, 2010). No measured shift was compared for W.", "limits": "There is no silicon channel, gate metal or fixed charge, and the layer was put at the interface by hand. The potentials have no explicit long-range electrostatics. PET-MAD's energies favour large dipoles more than r²SCAN's do, so it probably exaggerates differences between layers. The slab's free faces can set its gap. The melt's height is fixed by an assumed volume for each oxide, which the added thickness mostly repeats.", "note": "This is one small glass. Its step scatters from glass to glass by 0.6 to 1.2 V, depending on the layer, so only the mean of many is a prediction. A state's shares are as the DFT code divides it among the atoms, and another division would give other shares.", "zero_of_the_shifts": "The blank only adds HfO₂ to HfO₂, which should shift nothing, yet its vacuum step lies 0.26 ± 0.05 V from that of the stack with no layer, for an unknown cause. So the zero of these shifts is unsure by about that much, and those from the blank were mostly more negative than the measured ones. This layer's mean shift is negative from the blank and positive from the stack with no layer, so the calculation doesn't show which way it moves a threshold.", "threshold_shift_of_all_cells_V": {"mean": -0.244, "standard_error": 0.078, "cells": 125, "mean_from_the_stack_with_no_layer": 0.011}, "r2SCAN": {"vacuum_step_hafnia_less_silica_eV": 0.634, "slab_gap_eV": 2.495, "highest_filled_state_shares": {"Si": 0.0, "O": 0.95, "Hf": 0.04, "W": 0.0, "Ti": 0.0}, "lowest_empty_state_shares": {"Si": 0.0, "O": 0.19, "Hf": 0.02, "W": 0.02, "Ti": 0.77}, "threshold_shift_V": -1.031, "largest_force_left_eV_per_angstrom": 0.11, "dopants": {"Ti": {"effective_coordination_number": 4.82, "oxygen_bond_angstrom": 1.9, "share_of_its_oxygens_on_Si": 0.19, "share_of_its_oxygens_on_Hf": 0.69}, "W": {"effective_coordination_number": 4.61, "oxygen_bond_angstrom": 1.833, "share_of_its_oxygens_on_Si": 0.2, "share_of_its_oxygens_on_Hf": 0.5}}, "Si_O_Si_bridges": 44, "oxygens_on_one_Si": 8, "O_O_bonds": 0}, "structure_from_the_learned_potentials": {"cell_angstrom": [10.5, 10.5, 30.0], "elements": "Si O O Si Si Si Si O O Si Si O Si O O O O O O Si O O Si O O O O Si O Si O Si O O O O O O Si O O O Si O Si O Si Si O Si O Si Si O O Si O O O O O O O Si O Si O O O O O O O O O O Hf O O O O O O Hf Hf O Hf Hf Hf Hf O Hf O O Hf Hf Hf O O O O O O Hf Hf O O O O O O O Hf O O Hf O O O O O Hf O Hf O O O O O O O Hf O Hf O Hf Hf O O O Hf O Hf Hf W O O Ti O O O Ti O Ti O O O O O O W Ti Ti O O Ti O O O O", "tags": "11100111110010101000110110011010100010101011100001110010100110110111010111121121121111111211121121112122112111212211122121112212122112112111221111111111111111111111111111", "positions_angstrom": [[0.486, 0.453, 13.147], [4.192, 5.328, 12.957], [3.303, 8.225, 11.24], [3.596, 3.694, 6.481], [5.059, 10.08, 8.3], [7.498, 3.008, 12.001], [3.679, 4.162, 13.984], [0.658, 8.305, 10.643], [9.978, 10.122, 12.188], [1.87, 7.474, 11.347], [6.963, 6.134, 8.068], [6.933, 4.547, 8.358], [9.867, 9.275, 10.81], [4.485, 0.013, 5.09], [6.204, 3.902, 12.37], [4.47, 0.942, 7.604], [1.377, 1.438, 12.194], [0.477, 1.61, 7.748], [4.698, 9.013, 7.153], [1.615, 8.083, 6.939], [2.377, 4.634, 14.786], [10.262, 5.849, 9.191], [4.222, 6.594, 6.433], [8.742, 3.497, 12.93], [7.968, 3.519, 10.539], [10.227, 4.294, 7.09], [6.672, 10.283, 8.467], [4.308, 9.491, 11.315], [8.763, 4.522, 17.832], [5.058, 1.201, 6.087], [7.197, 1.436, 12.033], [3.952, 9.093, 5.689], [9.887, 10.31, 9.554], [4.401, 7.62, 5.153], [2.312, 8.982, 5.73], [0.42, 6.954, 6.867], [1.941, 6.013, 10.602], [8.428, 6.353, 7.365], [4.35, 3.47, 9.599], [5.656, 6.439, 7.176], [8.466, 8.403, 11.012], [4.059, 3.789, 8.028], [2.928, 1.817, 11.888], [3.269, 2.65, 10.519], [7.152, 3.213, 9.193], [4.502, 2.638, 5.636], [7.608, 0.792, 7.568], [0.862, 3.185, 7.565], [8.03, 2.126, 8.44], [7.706, 6.963, 11.008], [3.897, 7.808, 14.021], [0.86, 4.953, 9.995], [9.959, 5.845, 7.606], [2.048, 3.235, 6.464], [7.341, 9.216, 14.26], [10.395, 0.1, 8.001], [7.054, 6.84, 9.53], [1.39, 3.783, 8.991], [3.802, 5.15, 5.832], [4.549, 9.738, 9.745], [0.154, 4.164, 11.2], [8.996, 0.065, 7.139], [8.764, 0.797, 16.803], [5.37, 5.185, 11.86], [0.916, 9.347, 7.74], [9.657, 4.727, 12.334], [5.712, 2.584, 9.605], [5.641, 9.2, 12.234], [6.688, 1.162, 6.252], [4.75, 4.877, 10.388], [2.917, 7.122, 7.348], [0.068, 5.228, 13.531], [3.841, 10.247, 21.064], [1.267, 3.651, 20.277], [3.321, 1.242, 18.722], [6.682, 0.386, 24.91], [5.881, 7.812, 14.084], [0.323, 2.06, 18.054], [8.612, 6.162, 23.27], [10.489, 5.892, 19.834], [9.619, 8.47, 18.203], [9.876, 4.122, 22.528], [9.35, 5.975, 15.583], [4.501, 1.744, 15.382], [7.755, 7.746, 19.149], [7.809, 3.638, 15.631], [0.73, 7.381, 18.797], [5.194, 6.203, 20.487], [0.066, 2.482, 21.492], [5.21, 5.963, 23.779], [1.064, 5.372, 17.448], [5.527, 2.416, 21.955], [2.653, 7.163, 18.38], [3.523, 9.554, 23.738], [5.708, 10.158, 20.016], [10.264, 6.086, 21.95], [7.549, 7.741, 22.564], [1.443, 0.815, 20.718], [9.189, 3.068, 20.029], [2.632, 1.338, 15.813], [6.594, 4.964, 24.753], [6.691, 6.136, 14.847], [0.314, 7.663, 23.034], [5.442, 10.005, 23.719], [4.328, 8.005, 17.414], [6.639, 8.519, 20.817], [7.356, 2.829, 22.82], [6.326, 6.139, 22.14], [3.776, 2.508, 20.893], [3.874, 7.182, 21.615], [1.934, 2.626, 22.654], [9.104, 7.759, 21.026], [2.686, 0.697, 22.482], [6.008, 8.033, 23.89], [1.278, 8.659, 20.243], [9.883, 0.067, 18.371], [5.813, 4.044, 20.547], [6.328, 0.418, 22.102], [4.568, 4.249, 22.756], [7.068, 9.629, 18.349], [3.456, 6.694, 24.282], [2.79, 4.148, 21.694], [5.581, 1.01, 16.838], [6.957, 10.251, 16.328], [8.491, 9.42, 23.181], [9.835, 0.954, 22.625], [7.43, 1.196, 14.722], [8.847, 2.55, 24.859], [6.307, 6.595, 11.962], [1.783, 5.788, 22.247], [4.403, 1.44, 23.306], [7.446, 3.971, 19.347], [7.486, 5.874, 19.865], [8.124, 1.078, 23.74], [5.578, 7.275, 18.854], [10.132, 9.494, 21.874], [8.248, 4.205, 23.955], [9.357, 10.482, 20.197], [5.081, 0.414, 14.082], [6.029, 1.641, 19.849], [2.406, 7.821, 23.037], [1.401, 9.752, 22.786], [4.542, 2.968, 19.03], [0.039, 4.004, 18.644], [2.195, 8.271, 14.573], [8.746, 5.914, 11.67], [4.797, 3.644, 15.016], [0.64, 5.041, 15.226], [7.555, 6.774, 17.344], [3.691, 4.938, 19.575], [2.983, 3.396, 17.589], [6.672, 0.2, 13.293], [5.702, 8.582, 16.007], [2.489, 10.135, 19.687], [3.415, 2.738, 13.147], [10.413, 3.45, 15.719], [1.434, 9.873, 13.974], [1.359, 10.26, 18.049], [10.123, 1.25, 14.234], [4.144, 6.053, 16.691], [7.818, 5.421, 16.149], [2.984, 5.326, 17.761], [2.078, 1.62, 17.486], [2.946, 8.925, 16.094], [3.66, 0.38, 11.841], [9.015, 2.158, 15.381], [4.167, 9.466, 18.802], [1.198, 7.094, 15.439], [6.053, 3.772, 17.958], [1.574, 7.426, 12.918]]}, "structure_after_r2SCAN": {"cell_angstrom": [10.5, 10.5, 30.0], "elements": "Si O O Si Si Si Si O O Si Si O Si O O O O O O Si O O Si O O O O Si O Si O Si O O O O O O Si O O O Si O Si O Si Si O Si O Si Si O O Si O O O O O O O Si O Si O O O O O O O O O O Hf O O O O O O Hf Hf O Hf Hf Hf Hf O Hf O O Hf Hf Hf O O O O O O Hf Hf O O O O O O O Hf O O Hf O O O O O Hf O Hf O O O O O O O Hf O Hf O Hf Hf O O O Hf O Hf Hf W O O Ti O O O Ti O Ti O O O O O O W Ti Ti O O Ti O O O O", "tags": "11100111110010101000110110011010100010101011100001110010100110110111010111121121121111111211121121112122112111212211122121112212122112112111221111111111111111111111111111", "positions_angstrom": [[0.334, 0.589, 13.127], [4.092, 5.436, 12.898], [3.212, 8.295, 11.204], [3.596, 3.694, 6.481], [5.059, 10.08, 8.3], [7.444, 3.112, 12.007], [3.533, 4.308, 13.944], [0.563, 8.322, 10.63], [9.887, 10.213, 12.147], [1.792, 7.528, 11.348], [6.963, 6.134, 8.068], [6.933, 4.547, 8.358], [9.799, 9.323, 10.806], [4.485, 0.013, 5.09], [6.156, 4.02, 12.361], [4.47, 0.942, 7.604], [1.25, 1.577, 12.195], [0.477, 1.61, 7.748], [4.698, 9.013, 7.153], [1.615, 8.083, 6.939], [2.211, 4.788, 14.708], [10.256, 5.842, 9.185], [4.222, 6.594, 6.433], [8.678, 3.61, 12.941], [7.95, 3.549, 10.536], [10.227, 4.294, 7.09], [6.672, 10.283, 8.467], [4.198, 9.57, 11.306], [8.491, 4.723, 17.861], [5.058, 1.201, 6.087], [7.125, 1.547, 12.051], [3.952, 9.093, 5.689], [9.869, 10.342, 9.537], [4.401, 7.62, 5.153], [2.312, 8.982, 5.73], [0.42, 6.954, 6.867], [1.902, 6.058, 10.613], [8.428, 6.353, 7.365], [4.338, 3.506, 9.608], [5.656, 6.439, 7.176], [8.387, 8.475, 10.988], [4.059, 3.789, 8.028], [2.811, 1.911, 11.883], [3.227, 2.727, 10.522], [7.141, 3.213, 9.197], [4.502, 2.638, 5.636], [7.608, 0.792, 7.568], [0.862, 3.185, 7.565], [8.03, 2.126, 8.44], [7.63, 7.035, 10.985], [3.757, 7.944, 14.041], [0.85, 4.965, 10.007], [9.959, 5.845, 7.606], [2.048, 3.235, 6.464], [7.184, 9.428, 14.309], [10.395, 0.1, 8.001], [7.019, 6.885, 9.495], [1.39, 3.783, 8.991], [3.802, 5.15, 5.832], [4.529, 9.777, 9.744], [0.128, 4.238, 11.244], [8.996, 0.065, 7.139], [8.574, 1.012, 16.791], [5.304, 5.288, 11.839], [0.916, 9.347, 7.74], [9.592, 4.841, 12.335], [5.694, 2.605, 9.617], [5.504, 9.316, 12.267], [6.688, 1.162, 6.252], [4.729, 4.93, 10.356], [2.917, 7.122, 7.348], [-0.096, 5.459, 13.54], [3.563, 10.521, 21.092], [0.973, 3.914, 20.319], [3.096, 1.482, 18.724], [6.378, 0.651, 24.936], [5.731, 8.004, 14.138], [0.095, 2.326, 18.068], [8.308, 6.427, 23.296], [10.222, 6.177, 19.828], [9.367, 8.755, 18.232], [9.572, 4.387, 22.554], [9.216, 6.162, 15.638], [4.321, 1.914, 15.352], [7.501, 7.981, 19.171], [7.667, 3.84, 15.635], [0.47, 7.658, 18.794], [4.928, 6.472, 20.517], [-0.228, 2.749, 21.544], [4.906, 6.227, 23.805], [0.801, 5.552, 17.424], [5.221, 2.69, 21.989], [2.38, 7.432, 18.327], [3.218, 9.818, 23.764], [5.426, 10.416, 20.055], [9.96, 6.356, 21.98], [7.245, 8.005, 22.59], [1.179, 1.072, 20.723], [8.912, 3.315, 20.054], [2.45, 1.585, 15.824], [6.29, 5.228, 24.779], [6.572, 6.337, 14.839], [0.01, 7.928, 23.06], [5.138, 10.27, 23.745], [4.104, 8.232, 17.43], [6.321, 8.74, 20.831], [7.052, 3.094, 22.846], [6.036, 6.392, 22.17], [3.474, 2.788, 20.923], [3.582, 7.432, 21.63], [1.63, 2.89, 22.68], [8.803, 8.027, 21.061], [2.382, 0.962, 22.508], [5.704, 8.298, 23.916], [1.023, 8.904, 20.242], [9.675, 0.358, 18.402], [5.521, 4.327, 20.562], [6.024, 0.683, 22.128], [4.264, 4.514, 22.782], [6.797, 9.869, 18.388], [3.152, 6.958, 24.308], [2.49, 4.419, 21.735], [5.354, 1.155, 16.818], [6.768, 10.438, 16.37], [8.187, 9.684, 23.207], [9.531, 1.219, 22.651], [7.185, 1.42, 14.75], [8.543, 2.814, 24.885], [6.227, 6.692, 11.905], [1.479, 6.053, 22.273], [4.098, 1.704, 23.332], [7.163, 4.207, 19.383], [7.227, 6.117, 19.898], [7.82, 1.343, 23.766], [5.347, 7.487, 18.836], [9.827, 9.762, 21.915], [7.944, 4.47, 23.981], [9.107, 10.739, 20.215], [4.869, 0.589, 14.031], [5.732, 1.904, 19.904], [2.102, 8.086, 23.063], [1.097, 10.017, 22.812], [4.248, 3.233, 19.066], [-0.22, 4.258, 18.696], [2.05, 8.432, 14.565], [8.665, 5.971, 11.608], [4.627, 3.826, 15.018], [0.494, 5.212, 15.236], [7.381, 6.982, 17.359], [3.407, 5.224, 19.59], [2.711, 3.652, 17.623], [6.499, 0.376, 13.321], [5.519, 8.766, 16.03], [2.243, 10.381, 19.702], [3.303, 2.852, 13.133], [10.25, 3.606, 15.638], [1.292, 10.03, 13.945], [1.129, 10.509, 18.051], [9.909, 1.357, 14.192], [3.91, 6.279, 16.714], [7.668, 5.624, 16.173], [2.73, 5.576, 17.778], [1.854, 1.865, 17.481], [2.784, 9.171, 16.051], [3.498, 0.452, 11.78], [8.822, 2.336, 15.344], [3.902, 9.674, 18.844], [1.066, 7.267, 15.451], [5.787, 3.952, 17.988], [1.483, 7.542, 12.914]]}, "run_times": ["melt and quench of 2 cells with the learned potential PET-MAD, 64 runs (170 atoms): 3,708 to 6,446 s each on 4 vCPUs (AMD EPYC).", "r²SCAN relaxation, 128 runs (170 atoms): 111 to 1,023 s each on 16 vCPUs (AMD EPYC, Intel Xeon).", "HSE06 single point, 4 runs (170 atoms): 633 to 946 s each on 16 vCPUs (AMD EPYC, Intel Xeon)."]}